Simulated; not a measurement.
{"formula": "Bi12SiO20", "space_group": "I23", "property": "electric field gradients and quadrupole couplings", "method": {"name": "r²SCAN", "program": "dft", "known_error": "In our tests on 74 crystals, 83 quadrupole couplings of various elements lay typically 10% from the measured ones, and within 25% four times in five, though small ones can be far off."}, "notes": ["The gradients are for atoms at rest. Vzz is the tensor's principal value of largest size. A coupling is the size of eQVzz/h, for the isotope's tabulated quadrupole moment Q (Stone, IAEA, INDC(NDS)-0833, 2021, and for Bi arXiv:2503.19488). A site's number counts its element's sites in the structure's order. The gradients are calculated with harder PAW data than usual, which can change the gradients at elements other than Bi by about a tenth.", "Spin–orbit coupling is left out, which can move the gradients at and beside Bi. In our tests it moved some heavy elements' by next to nothing, and Bi's in Bi₂Se₃ by over half.", "The remaining notes are on the crystal's structure and ground state.", "A crystal with this formula and space group has been made, but this one began from another, predicted structure, and needn't have the same arrangement of atoms.", "With spin–orbit coupling a gap in r²SCAN is usually too narrow, so it needn't be nearer the real one than the gap without."], "caution": "Some of these results are doubtful; see the notes after them.", "structure": {"cell": {"a": 10.3}, "sites": [["Bi", "24f", 0.05, 0.1791, 0.3258], ["Si", "2a", 0, 0, 0], ["O", "8c", 0.092, 0.092, 0.092], ["O", "8c", 0.2388, 0.2388, 0.2388], ["O", "24f", 0.0081, 0.3665, 0.2525]], "relaxed_in": "r²SCAN", "starting_structure": "a calculated one from the Open Quantum Materials Database"}, "values": {"sites": {"Bi": {"Vzz_1e21_V_per_m2": -55.0, "asymmetry": 0.43, "Vzz_axis": "at 39° to its shortest bond (to O)", "isotope": "209Bi", "quadrupole_coupling_size_MHz": 561, "highest_NQR_line_MHz": 92.2}, "Si": {"Vzz_1e21_V_per_m2": 0.0}, "O1": {"Vzz_1e21_V_per_m2": 3.45, "asymmetry": 0.0, "isotope": "17O", "quadrupole_coupling_size_MHz": 2.14, "highest_NQR_line_MHz": 0.641}, "O2": {"Vzz_1e21_V_per_m2": -4.94, "asymmetry": 0.0, "isotope": "17O", "quadrupole_coupling_size_MHz": 3.06, "highest_NQR_line_MHz": 0.918}, "O3": {"Vzz_1e21_V_per_m2": -5.34, "asymmetry": 0.88, "isotope": "17O", "quadrupole_coupling_size_MHz": 3.31, "highest_NQR_line_MHz": 0.892}}}, "ground_state": {"method": "r²SCAN", "program": "dft", "energy_above_hull_meV_per_atom": 16, "magnetic_order": "none"}, "notes_on_the_results": {"notes": ["By Löwdin's projections, Bi's p orbital along the axis of Vzz holds 0.69 electrons, and the two across it 0.52 each on average. These counts move charge from anions to cations, so they compare only between sites with like neighbours, and to about 0.03 electron. In our tests an imbalance of under 0.2 electron followed the gradient poorly.", "Where the asymmetry is near 1, Vzz's sign and axis say little.", "The remaining notes are on the crystal's structure and ground state.", "The crystal lies 16 meV per atom above another structure of this formula, a measured one (COD 1533225) in space group I23 too but with its atoms arranged differently.", "The ground state's band edges weren't searched for again with spin–orbit coupling, so its gap with that may be too wide.", "Without spin–orbit coupling, a wide gap in r²SCAN of an oxide of Bi is typically within about 10% of the measured edge of absorption."]}, "run_times": {"this_property": ["r²SCAN single point with electric field gradients (33 atoms, 5×5×5 k-mesh, 800 eV cutoff): 35 s on 16 vCPUs (AMD EPYC).", "r²SCAN single point (33 atoms, 5×5×5 k-mesh): 22 s on 16 vCPUs (AMD EPYC).", "Together these used 15 vCPU-minutes."]}}